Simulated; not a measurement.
{"formula": "InP", "space_group": "P6_3mc", "property": "point defect", "of": {"defect": "interstitial H"}, "method": {"name": "r²SCAN+rVV10 supercell at one k-point, searched from several starting structures in PBEsol, corrected for its size, and set against HSE06's band edges", "program": "VASP 6.6.1, with our DFT code for the band edges and the permittivity, and pydefect 0.10.1 for the correction", "known_error": "Hydrogen's levels were 0.07 eV from measured ones on average in eight semiconductors; formation energies were 0.5 eV off for Schottky and Frenkel pairs, nearly all in halides, and a like calculation of neutral oxygen vacancies was 0.8 eV off."}, "notes": ["Charges from +1 to −1 were calculated, in a supercell of 48 atoms whose images lie 10.8 Å apart. There, at one mean-value k-point, away from Γ, VASP relaxed twelve defect structures with PBEsol, and then, with r²SCAN+rVV10, the best at each charge that the defect held. A relaxation stops, often at its first step in the second functional, once it is predicted to gain under 4 meV more in the first or 8 meV in the second, and that gain is counted. One that runs out of steps may have up to 50 meV left. The size correction (after Kumagai and Oba) uses a static permittivity of 11.8 to 12.5 by axis.", "H₂ is taken as no richer than at 1000 K and 1 bar, and all else is at 0 K.", "Only the nearest neighbours are listed, so longer bonds may be left out.", "The remaining notes are on the crystal's structure and ground state.", "The gap in r²SCAN+rVV10 is typically 20 to 30% too narrow, by our tests."], "caution": "Some of these results are doubtful; see the notes after them.", "structure": {"cell": {"a": 4.155, "c": 6.82}, "sites": [["In", "2b", "1/3", "2/3", 0], ["P", "2b", "1/3", "2/3", 0.3745]], "relaxed_in": "r²SCAN+rVV10", "starting_structure": "a calculated one from the Open Quantum Materials Database"}, "values": {"host_band_gap_eV": 1.48, "stable_charges": [1, -1], "transition_levels": [{"charges": "+1/-1", "above_valence_band_eV": 1.14, "below_conduction_band_eV": 0.34}], "formation_energy_with_fermi_level_at_valence_band_top_eV": {"+1": 0.96, "-1": 3.23}, "formation_energy_with_fermi_level_in_mid_gap_eV": 1.7, "growth_for_these_energies": {"favours_the_defect": "most", "chemical_potentials_from_elements_at_0_K_eV": {"H": -0.71}, "in_equilibrium_with": ["H₂ gas at 1000 K and 1 bar"]}}, "ground_state": {"method": "r²SCAN+rVV10", "program": "our DFT code", "energy_above_hull_meV_per_atom": 0, "magnetic_order": "none"}, "notes_on_the_results": {"notes": ["Aligned by the mean electrostatic potential, HSE06's valence-band top lies 0.22 eV below r²SCAN+rVV10's, and its conduction-band bottom 0.12 eV above r²SCAN+rVV10's, whose gap is 1.13 eV with the supercell's settings. Unless it is said below, a deep level stays put while those edges move, so its depth changes by that edge's shift.", "The level (+1/−1) takes more than one electron at once (negative U), and there the charge 0 lies 0.33 eV higher by a hydrogen-like estimate.", "At a charge of +1, it has 1 P at 1.42 Å. At a charge of −1, it has 2 In at 2.07 to 2.10 Å.", "Another form of this crystal is 5 meV per atom lower, so this one may be unstable to a distortion that this supercell can't hold."]}, "run_times": {"this_property": ["Our DFT code, r²SCAN single point, 2 runs (4 atoms): 5 s (144 k-points) and 6 s (486 k-points) on 4 vCPUs (AMD EPYC).", "Our DFT code, r²SCAN single point with band energies, 3 runs (4 atoms): from 6 s (245 k-points, bands at 4 k-points) to 9 s (144 k-points, bands at 3 k-points) on 4 vCPUs, summing to 23 s.", "Our DFT code, HSE06 single point (4 atoms, 196 k-points): 13 s on 16 vCPUs (AMD EPYC).", "Our DFT code, r²SCAN DFPT Γ-point phonons, permittivity and Born charges with their ground state (4 atoms, 320 k-points, 847-point k-mesh for the density and further k-points of its own for the field's response): 73 s on 4 vCPUs (AMD EPYC).", "pydefect, finite-size charge corrections, 16 runs: 2 to 4 s each on 4 vCPUs (AMD EPYC), summing to 36 s.", "Its runs, timed or not, include those on the perfect crystal, and any on an element, but not those behind its hull of competing phases."]}}